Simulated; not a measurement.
{"formula": "SrGdF5", "space_group": "C2/c", "property": "magnetic ground state among collinear orders", "method": {"name": "r²SCAN", "program": "dft", "known_error": "On compounds whose moments are Gd's in our tests, it told rightly whether a magnet has a net moment or is an antiferromagnet in 74 of 88, and gave a net moment to 14 of the 68 antiferromagnets. Its competing phases and elements may have used any of our builds. Put on one zero, their energies agreed within 0.13 meV per atom in nine of ten, but about one magnetic run in fifty ended in another state."}, "notes": ["The moments are spins alone, and a site's is that within a sphere whose radius is about 0.4 of its atom's shortest bond.", "The gap of a halide in r²SCAN is typically 25 to 35% too narrow, by our tests."], "caution": "Some of these results are doubtful; see the notes after them.", "values": {"magnetic_order": "antiferromagnetic", "kind_of_order_is_decided_in_this_method": false, "net_moment_μB_per_formula_unit": 0.0, "site_moments_μB": {"Gd": [6.87, -6.87]}, "list_of_orders": [{"order": "spins opposed in all of the Gd–Gd pairs at 3.76 Å, all at 4.32 Å and half at 6.50 Å", "energy_meV_per_magnetic_atom": -0.3}, {"order": "spins opposed in all of the Gd–Gd pairs at 3.76 Å, none at 4.32 Å and none at 6.50 Å", "energy_meV_per_magnetic_atom": -0.2}, {"order": "the ground state's order (spins opposed in all of the Gd–Gd pairs at 3.76 Å, none at 4.32 Å and all at 6.50 Å)", "energy_meV_per_magnetic_atom": -0.2}, {"order": "spins opposed in half of the Gd–Gd pairs at 3.76 Å, all at 4.32 Å and all at 6.50 Å", "energy_meV_per_magnetic_atom": -0.2}, {"order": "parallel spins", "energy_meV_per_magnetic_atom": 0}]}, "structure": {"cell": {"a": 4.321, "b": 15.826, "c": 5.734, "beta": 93.15}, "sites": [["Sr", "4e", 0, 0.1779, 0.25], ["Gd", "4e", 0, 0.4233, 0.25], ["F", "4e", 0, 0.8732, 0.25], ["F", "8f", 0.0073, 0.3091, -0.002], ["F", "8f", 0.2381, 0.4602, 0.6053]], "relaxed_in": "r²SCAN", "starting_structure": "a calculated one, made by putting other elements into a structure from the Materials Project or the Crystallography Open Database and relaxing it with the learned potential PET-OMat"}, "ground_state": {"method": "r²SCAN", "program": "dft", "energy_above_hull_meV_per_atom": 11}, "notes_on_the_results": {"notes": ["By their coarse meshes of k-points, the list's energies can be several meV off.", "The lowest orders that were compared lie within 1 meV per magnetic atom of each other, so in this method the crystal would order only below about 10 K, if at all, unless other pairs of spins couple more strongly.", "The magnetic order is undecided, since the lowest states are too close to rank with confidence. One of them has a net moment of 7.0 μB per formula unit, and the values are for another. Spins are opposed in all of the Gd–Gd pairs at 3.76 Å and in none at 4.32 Å. The spins form alternating (001) layers, 2.9 Å apart.", "This is the lowest state found from nine collinear starts. The list's distances and energies, per Gd, are from rougher runs with fewer k-points, on the structure relaxed from parallel spins. With the full k-points, and relaxed only where that promised a gain, this state lies 0.2 meV per Gd below parallel spins. Relaxing this order promised next to no gain, so its structure is the one to which the parallel start relaxed. The order that is lowest in the list has no final run to set against this one, so the pattern of the opposed spins is in doubt. The gap depends on the order: in r²SCAN and on the same k-points, another state, with a net moment of 7.0 μB per formula unit, has a gap that is 0.09 eV narrower. The list leaves out further states, from −0.2 up."]}}